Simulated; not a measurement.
{"formula": "Na2MnHf2Se6", "space_group": "C2/m", "property": "relaxed structure and formation energy", "method": {"name": "r²SCAN+rVV10", "program": "dft"}, "notes": ["A learned potential took the relaxation's first steps, and DFT finished it. No distortion of lower symmetry was looked for, except any that an order of spins or orbitals brings, so the crystal may be unstable against one.", "The values with spin–orbit coupling rest on a further run, with no atom moved and the spins started along c. All the others leave it out.", "The hull is built from a list of measured and predicted phases of these elements, in the same method. Most of those were relaxed by a learned potential and then loosely by DFT, which in a few left the potential's cell as it was.", "In our tests the cohesive energies of 22 transition metals missed by 0.4 eV per atom on average, and a compound carries its elements' errors in proportion.", "A label such as Se1 counts that element's sites, in the structure's order.", "Our list of phases has no other structure of this formula, so none was compared.", "Its gap is called direct or indirect in the zone of the magnetic cell, which is twice as large as the crystal's primitive cell and folds its bands.", "Without a U, the gap in r²SCAN+rVV10 of a compound with moments on an open d shell can be several times too narrow.", "r²SCAN+rVV10 can choose the wrong magnetic order, or give one to a crystal that really has none."], "structure": {"cell": {"a": 6.628, "b": 11.546, "c": 7.258, "beta": 107.56}, "sites": [["Na", "4g", 0, 0.164, 0], ["Mn", "2c", 0, 0, 0.5], ["Hf", "4h", 0, 0.3329, 0.5], ["Se", "4i", 0.2676, 0, 0.2807], ["Se", "8j", 0.2427, 0.1693, 0.7203]], "relaxed_in": "r²SCAN+rVV10", "before_relaxation": {"source": "a calculated one from the Alexandria database", "space_group": "C2/m", "cell": {"a": 6.653, "b": 11.632, "c": 7.465, "beta": 107.25}, "sites": [["Na", "4g", 0, 0.1647, 0], ["Mn", "2c", 0, 0, 0.5], ["Hf", "4h", 0, 0.333, 0.5], ["Se", "4i", 0.2661, 0, 0.2872], ["Se", "8j", 0.2408, 0.1695, 0.7154]]}}, "values": {"formation_energy_eV_per_atom": -1.418, "energy_above_hull_meV_per_atom": 7, "cohesive_energy_eV_per_atom": 4.63, "band_gap_eV": 1.24, "gap_is_direct": true, "least_direct_gap_eV": 1.24, "density_g_per_cm3": 5.84, "volume_Å3_per_atom": 24.07, "magnetic_order": "antiferromagnetic", "kind_of_order_is_decided_in_this_method": true, "net_moment_μB_per_formula_unit": 0.0, "formation_energy_with_spin_orbit_eV_per_atom": -1.416, "band_gap_with_spin_orbit_eV": 1.24, "dimensions_of_bonding": 3, "is_polar": false, "nearest_neighbours_Å": {"Hf–Se": 2.67, "Mn–Se": 2.72, "Na–Se": 2.94}, "neighbours": {"Na": "6 Se (2 at 2.94 and 4 at 2.95 Å) [NaSe₆ octahedron, angles 80 to 100°]", "Mn": "6 Se at 2.72 Å [MnSe₆ octahedron]", "Hf": "6 Se (4 at 2.67 and 2 at 2.68 Å) [HfSe₆ octahedron]", "Se1": "2 Hf at 2.67 Å, 1 Mn at 2.72 Å and 2 Na at 2.95 Å", "Se2": "2 Hf at 2.67 and 2.68 Å, 1 Mn at 2.72 Å and 2 Na at 2.94 and 2.95 Å"}, "shortest_distances_of_other_pairs_Å": {"Na–Na": 3.79, "Hf–Hf": 3.83, "Mn–Hf": 3.83}, "lowest_mixture_of_other_formulas": [{"formula": "Na2HfSe3", "space_group": "C2/m", "share_of_atoms": 0.545, "formation_energy_eV_per_atom": -1.529, "structure_is_by_analogy": true}, {"formula": "HfSe2", "space_group": "P-3m1", "share_of_atoms": 0.273, "formation_energy_eV_per_atom": -1.545, "structure_is_from": "the Materials Project"}, {"formula": "MnSe", "space_group": "P6_3/mmc", "share_of_atoms": 0.182, "formation_energy_eV_per_atom": -0.93, "structure_is_from": "the Materials Project"}], "energy_above_that_mixture_meV_per_atom": 7}, "notes_on_the_results": {"notes": ["Through its 6 Se, Na shares edges with 3 Na, 2 Mn and 4 Hf, and corners with 2 Mn and 4 Hf. Through its 6 Se, Mn shares edges with 4 Na and 6 Hf, and corners with 4 Na. Through its 6 Se, Hf shares edges with 4 Na, 3 Mn and 3 Hf, and corners with 4 Na.", "The formation energy is relative to bcc Na, antiferromagnetic δ-Mn (lower in r²SCAN+rVV10 than its usual form), hcp Hf and trigonal Se.", "The relaxed crystal is itself among the listed phases, one from Alexandria."], "on_the_method": {"known_error": "On compounds with a large volume per atom in our tests, it missed measured formation enthalpies by 0.06 eV per atom and volumes by 1.7% on average. Its competing phases and elements may have used any of our builds. Put on one zero, their energies agreed within 0.13 meV per atom in nine of ten, but about one magnetic run in fifty ended in another state."}}, "run_times": {"relaxation_and_ground_state": ["The learned potential PET-OMat, first guess at the structure, which DFT may not use (11 atoms): 14 s on 4 vCPUs (AMD EPYC).", "r²SCAN+rVV10 single point (11 atoms, 40 k-points, spin-polarised): 41 s on 4 vCPUs (Intel Xeon).", "r²SCAN+rVV10 single point, 11 runs (spin-polarised): from 10 s (11 atoms, 80 k-points, light settings) to 55 s (22 atoms, 90 k-points) on 16 vCPUs, summing to 5.2 min.", "r²SCAN+rVV10 relaxation (11 atoms, 80 k-points, spin-polarised, 5 steps): 16 s on 16 vCPUs (Intel Xeon).", "r²SCAN+rVV10 single point with band energies, 3 runs (22 atoms, spin-polarised): from 20 s (18 k-points, bands at 11 k-points) to 2.6 min (90 k-points, bands at 109 k-points) on 16 vCPUs (Intel Xeon), summing to 4.3 min.", "r²SCAN+rVV10+SOC single point with band energies (22 atoms, 18 k-points, bands at 11 k-points): 79 s on 16 vCPUs (Intel Xeon).", "Together these used 3.0 vCPU-hours."]}}